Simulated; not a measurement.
{"formula": "LaFe2Si", "space_group": "R3m", "property": "relaxed structure and formation energy", "method": {"name": "r²SCAN", "program": "dft", "known_error": "On magnetic metals in our tests, it missed measured formation enthalpies by 0.08 eV per atom and volumes by 2% on average. Its competing phases and elements may have used any of our builds. Put on one zero, their energies agreed within 0.13 meV per atom in nine of ten, but about one magnetic run in fifty ended in another state."}, "notes": ["A learned potential took the relaxation's first steps, and DFT finished it. No distortion of lower symmetry was looked for, except any that an order of spins or orbitals brings, so the crystal may be unstable against one.", "The hull is built from a list of measured and predicted phases of these elements, in the same method. Most of those were relaxed by a learned potential and then loosely by DFT, which in a few left the potential's cell as it was.", "In our tests the cohesive energies of 22 transition metals missed by 0.4 eV per atom on average, and a compound carries its elements' errors in proportion.", "The states at the Fermi level are averaged over about 0.1 eV.", "A label such as Fe1 counts that element's sites, in the structure's order.", "The formation energy is relative to double hcp La, ferromagnetic bcc Fe and diamond Si.", "r²SCAN puts the magnetic metals Cr, Fe and Co too low in energy beside many of their compounds, so one that has been made can seem unstable, most of all where that element is among its competing phases. In our tests, the formation energies of CoSb, Co₂P, Zr₂Co, HfCo₂, FeGe, FeSi and Cr₃Si lay about 0.1 to 0.2 eV per atom above measured ones, but those of Pt's alloys with Cr or Fe (CrPt₃, FePt, FePt₃ and Fe₃Pt) lay about as far below.", "r²SCAN can give a metal moments that are too large, or that the real one lacks, and can choose the wrong order."], "caution": "Some of these results are doubtful; see the notes after them.", "structure": {"cell": {"a": 4.063, "c": 16.05}, "sites": [["La", "3a", 0, 0, 0], ["Fe", "3a", 0, 0, 0.1973], ["Fe", "3a", 0, 0, 0.5066], ["Si", "3a", 0, 0, 0.8096]], "relaxed_in": "r²SCAN", "before_relaxation": {"source": "a calculated one from the Alexandria database", "space_group": "R3m", "cell": {"a": 3.975, "c": 15.901}, "sites": [["La", "3a", 0, 0, 0], ["Fe", "3a", 0, 0, 0.1946], ["Fe", "3a", 0, 0, 0.5084], ["Si", "3a", 0, 0, 0.8029]]}}, "values": {"formation_energy_eV_per_atom": -0.259, "energy_above_hull_meV_per_atom": 145, "cohesive_energy_eV_per_atom": 4.74, "band_gap_eV": 0.0, "states_at_fermi_level_per_eV_per_atom": 0.77, "unenhanced_sommerfeld_coefficient_mJ_per_K2_per_mol_of_atoms": 1.83, "density_g_per_cm3": 6.05, "volume_Å3_per_atom": 19.12, "magnetic_order": "ferromagnetic", "kind_of_order_is_decided_in_this_method": false, "net_moment_μB_per_formula_unit": 3.72, "dimensions_of_bonding": 3, "is_polar": true, "nearest_neighbours_Å": {"Fe–Fe": 2.38, "Fe–Si": 2.4, "La–Si": 3.06}, "neighbours": {"La": "4 Si (1 at 3.06 and 3 at 3.28 Å) and 10 Fe at 3.17 to 3.64 Å", "Fe1": "3 Fe at 2.38 Å, 3 Si at 2.50 Å and 4 La (1 at 3.17 and 3 at 3.20 Å)", "Fe2": "3 Fe at 2.38 Å, 3 Si at 2.40 Å and 6 La (3 at 3.48 and 3 at 3.64 Å)", "Si": "6 Fe (3 at 2.40 and 3 at 2.50 Å) and 4 La (1 at 3.06 and 3 at 3.28 Å)"}, "lowest_mixture_of_other_formulas": [{"formula": "LaSi", "space_group": "Cmcm", "share_of_atoms": 0.5, "formation_energy_eV_per_atom": -0.809, "structure_is_from": "the Materials Project"}, {"formula": "Fe", "share_of_atoms": 0.5}], "energy_above_that_mixture_meV_per_atom": 145}, "notes_on_the_results": {"notes": ["Another structure of this formula, one built by analogy with a form of LaNi₂Si, in space group R-3m, lies 10 meV per atom above the crystal.", "The magnetic order is undecided, since the lowest states are too close to rank with confidence."]}, "run_times": {"relaxation_and_ground_state": ["The learned potential PET-OMat, first guess at the structure, which DFT may not use (4 atoms): 9 s on 4 vCPUs (AMD EPYC).", "r²SCAN single point, 14 runs: from 6 s (4 atoms, 196 k-points, spin-polarised) to 44 s (16 atoms, 49 k-points, spin-polarised) on 4 vCPUs, summing to 4.6 min.", "r²SCAN single point, 10 runs (spin-polarised): from 10 s (8 atoms, 392 k-points, light settings) to 61 s (16 atoms, 1,024 k-points) on 16 vCPUs (Intel Xeon), summing to 4.2 min.", "r²SCAN relaxation, 8 runs (spin-polarised): from 12 s (4 atoms, 675 k-points, 6 steps) to 94 s (16 atoms, 169 k-points, 8 steps) on 16 vCPUs (Intel Xeon), summing to 5.4 min.", "r²SCAN single point (4 atoms, 784 k-points, spin-polarised, light settings): 47 s on 4 vCPUs (Intel Xeon).", "r²SCAN single point with band energies (4 atoms, 16×16×16 k-mesh, bands at 264 k-points, spin-polarised): 37 s on 16 vCPUs (Intel Xeon).", "Together these used 3.1 vCPU-hours."]}}